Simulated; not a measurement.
{"fragment": "C2H2", "formula": "C2H2", "face": "Rh(211)", "about": "Part of a network of reactions for the thermal atomic layer deposition of Rh on itself. The slab was cut from the crystal at rev-vdW-DF2's lattice (a = 3.811 Å), and is 8.4 Å thick, with its lowest 50% of atoms held. It has (111) terraces three atoms wide, between (100) steps. In rev-vdW-DF2's tests of this slab with Cl, CO and an adatom, a finer k-mesh than the energies' moved an energy of adsorption by up to 0.02 eV (1.3%), a wider cell (where the site was the same) by 0.006 eV (0.4%), and more held layers by 0.03 eV (1.7%), where the percentages are of those energies' mean size. The clean slab has no moment in rev-vdW-DF2, but r²SCAN+rVV10 has a magnetic state that is 2 meV an atom lower, which isn't used.", "method": "Plane-wave PAW DFT. rev-vdW-DF2 made the structures and vibrations, from starts that learned potentials proposed, and r²SCAN+rVV10, optB88-vdW and RPBE are single points on those structures. optB88-vdW is close kin to rev-vdW-DF2, so their agreement shows little, and RPBE has no dispersion, so it binds large fragments too weakly. A star marks what is adsorbed. Each fragment is alone in its cell on a clean face, where a film that grows is crowded and rough. Energies are electronic, with no zero-point energy unless they say so. The slab is Rh72, with its lowest 36 atoms held, in a cell of 1.07 nm² by 22.5 Å, with a dipole correction. Its k-mesh is 2×2 shifted for structures and 3×3 for energies, which are extrapolated from a Gaussian smearing of 0.2 eV. Each energy had a search for lower electronic states. rev-vdW-DF2's also tested for a magnet, and the other methods have spin only where it found one. Free molecules and solids were relaxed in rev-vdW-DF2 too, in cells and meshes of their own, and each method has one cutoff for them and the slab. Atoms count as bonded within 1.22 times the sum of their covalent radii plus 0.1 Å, and hollows of different stacking aren't told apart. Wavenumbers are with the slab held still, so by the reduced mass the stretch of a bond to one of its atoms is too low, by up to about half where that atom is much the lighter.", "search": "The learned potential PET-MAD relaxed 40 starts, which were made by docking it at random sites. It then tried 16 changes to the lowest. Another learned potential relaxed 96 more starts. DFT relaxed 4 of the proposed structures.", "known_errors": ["Against 9 binding energies of H, O and small molecules on Ru, Rh and Ir, derived from measurements, the mean absolute error was 0.33 eV (29% of the mean size) in rev-vdW-DF2, 0.49 (43%) in r²SCAN+rVV10, 0.33 (29%) in optB88-vdW and 0.29 (25%) in RPBE. In rev-vdW-DF2, all of them were too strong. RPBE's error is mostly that of NH₃ and two alkanes, which it binds too weakly or not at all. In rev-vdW-DF2, 7 differences between them of over 0.2 eV (0.61 on average) were 25% off, and 100% had the right sign. So rev-vdW-DF2 missed our pass mark (0.2 eV and 25%, with differences under 50% off and 85% right in sign). Trends between faces are barely tested. No measured case had a halogen, a precursor or a large ligand, or was on Mo or a compound.", "A random 75 early fragments were searched again, about three times as hard and from another seed. In rev-vdW-DF2 that found a state over 0.1 eV lower (3% of a mean formation energy) in 6 of them, by at most 0.8 eV. The larger ones among them had had about 50 to 65 starts on PET-MAD, where later ones have 112."], "adsorption_energy_eV": {"reaction": "C2H2(g) → C2H2*", "rev-vdW-DF2": -3.15, "r²SCAN+rVV10": -3.5, "optB88-vdW": -2.98, "RPBE": -2.25, "range": "1.25 eV, 42% of their mean size (0.52 eV without RPBE)", "signs": "agree"}, "formation_energy_eV": {"reaction": "2 CH4(g) → C2H2* + 3 H2(g)", "rev-vdW-DF2": 1.35, "r²SCAN+rVV10": 1.41, "optB88-vdW": 1.45, "RPBE": 2.29, "range": "0.94 eV, 58% of their mean size (0.10 eV without RPBE)", "signs": "agree"}, "desorption": {"about": "Whole, by detailed balance with an ideal gas, assuming that every collision sticks with no barrier, on 15 sites a nm². It may react sooner. The adsorbate's atoms vibrate harmonically on a rigid slab, with imaginary modes and those under 50 cm⁻¹ raised to that, which understates the entropy of what is loosely bound.", "°C": [200, 300, 400], "rev-vdW-DF2_zero_point_change_on_adsorbing_eV": 0.07, "free_energy_of_adsorption_at_10_Pa_eV": {"rev-vdW-DF2": [-1.9, -1.64, -1.38], "r²SCAN+rVV10": [-2.24, -1.98, -1.73], "optB88-vdW": [-1.72, -1.47, -1.21], "RPBE": [-1.0, -0.74, -0.48]}, "log10_rate_constant_per_s": {"rev-vdW-DF2": [-16.0, -10.2, -6.2], "r²SCAN+rVV10": [-19.7, -13.3, -8.8], "optB88-vdW": [-14.2, -8.7, -4.9], "RPBE": [-6.4, -2.3, 0.5], "range": [13.3, 11.0, 9.3], "range_without_RPBE": [5.5, 4.6, 3.9]}}, "in_rev-vdW-DF2": {"bonded": "C to 2 Rh (×2)", "bonds_to_the_slab_Å": {"C1–Rh(s)": [2.07, 2.07], "C3–Rh(s)": [2.07, 2.07]}, "own_bonds_Å": {"C1–H2": 1.1, "C1–C3": 1.43, "C3–H4": 1.1}, "bader_charge_e": -0.33, "bader_charges_e": {"C1": -0.23, "H2": 0.06, "C3": -0.23, "H4": 0.06}, "work_function_eV": {"clean": 5.15, "with_it": 4.95}, "d_band_centre_of_the_bonded_atoms_when_clean_eV": -1.73, "largest_move_of_a_slab_atom_Å": 0.1, "wavenumbers_cm-1": "241 333 343 467 554 703 805 949 1108 1138 2950 2968", "poses_and_their_eV_above_it_on_the_structures_mesh": [["C to 2 Rh (×2)", 0.0], ["C to 3 Rh; H to 1 Rh; C to 2 Rh", 0.02], ["C to 3 Rh (×2)", 0.5]], "structure_Å": "C1 0.00 0.00 0.64; H2 -0.18 0.68 1.49; C3 1.10 -0.90 0.64; H4 1.81 -0.94 1.49; Rh(s) -0.23 0.73 -1.28; Rh(s) -1.67 -1.04 0.00; Rh(s) 1.87 -0.99 -1.28; Rh(s) 0.42 -2.75 0.00"}, "run_times": ["a search for a fragment's poses with the learned potential PET-MAD (76 atoms): 130 s on 16 vCPUs (AMD EPYC).", "relaxations with a learned potential, and not DFT (76 atoms): 12 s on one shared H100.", "rev-vdW-DF2 relaxation of a slab, 5 runs (72 to 76 atoms): 34 to 169 s each on 16 vCPUs (AMD EPYC, Intel Xeon).", "rev-vdW-DF2 single point on a slab, with a search for lower electronic states, 4 runs (72 to 76 atoms): 15 to 469 s each on 16 vCPUs (AMD EPYC, Intel Xeon).", "r²SCAN+rVV10 single point on a slab, with a search for lower electronic states, 2 runs (72 to 76 atoms): 139 to 140 s each on 16 vCPUs (AMD EPYC).", "optB88-vdW single point on a slab, with a search for lower electronic states, 2 runs (72 to 76 atoms): 33 to 58 s each on 16 vCPUs (AMD EPYC, Intel Xeon).", "RPBE single point on a slab, with a search for lower electronic states, 2 runs (72 to 76 atoms): 38 to 44 s each on 16 vCPUs (AMD EPYC).", "rev-vdW-DF2 force constants of an adsorbate by finite differences in the DFT code (76 atoms): 445 s on 16 vCPUs (AMD EPYC)."]}